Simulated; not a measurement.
{"formula": "Li2HgGeSe4", "space_group": "I-42m", "property": "relaxed structure and formation energy", "method": {"name": "r²SCAN+rVV10", "program": "dft", "known_error": "On compounds with a large volume per atom in our tests, it missed measured formation enthalpies by 0.06 eV per atom and volumes by 1.7% on average. Its competing phases and elements may have used any of our builds. Put on one zero, their energies agreed within 0.13 meV per atom in nine of ten, but about one magnetic run in fifty ended in another state."}, "notes": ["A learned potential took the relaxation's first steps, and DFT finished it. No distortion of lower symmetry was looked for, except any that an order of spins or orbitals brings, so the crystal may be unstable against one.", "The values with spin–orbit coupling rest on a further run, with no atom moved. All the others leave it out.", "The hull is built from a list of measured and predicted phases of these elements, in the same method. Most of those were relaxed by a learned potential and then loosely by DFT, which in a few left the potential's cell as it was.", "Our list of phases has no other structure of this formula, so none was compared.", "The gap in r²SCAN+rVV10 is typically 20 to 30% too narrow, by our tests.", "With spin–orbit coupling a gap in r²SCAN+rVV10 is usually too narrow, so it needn't be nearer the real one than the gap without."], "values": {"formation_energy_eV_per_atom": -0.745, "energy_above_hull_meV_per_atom": 0, "cohesive_energy_eV_per_atom": 3.1, "band_gap_eV": 1.39, "gap_is_direct": true, "least_direct_gap_eV": 1.39, "density_g_per_cm3": 5.18, "volume_Å3_per_atom": 24.17, "magnetic_order": "none", "formation_energy_with_spin_orbit_eV_per_atom": -0.748, "band_gap_with_spin_orbit_eV": 1.27, "least_direct_gap_with_spin_orbit_eV": 1.27, "dimensions_of_bonding": 3, "is_polar": false, "nearest_neighbours_Å": {"Ge–Se": 2.36, "Li–Se": 2.5, "Hg–Se": 2.68}, "neighbours": {"Li": "4 Se at 2.50 Å [LiSe₄ tetrahedron]", "Hg": "4 Se at 2.68 Å [HgSe₄ tetrahedron, angles 107 to 114°]", "Ge": "4 Se at 2.36 Å [GeSe₄ tetrahedron, angles 103 to 113°]", "Se": "1 Ge at 2.36 Å, 2 Li at 2.50 Å and 1 Hg at 2.68 Å"}, "lowest_mixture_of_other_formulas": [{"formula": "Li4HgGe2Se7", "space_group": "Cc", "share_of_atoms": 0.875, "formation_energy_eV_per_atom": -0.814, "structure_is_by_analogy": true}, {"formula": "HgSe", "space_group": "P3_221", "share_of_atoms": 0.125, "formation_energy_eV_per_atom": -0.254, "structure_is_from": "the Materials Project"}], "energy_above_that_mixture_meV_per_atom": -2}, "measured": ["Measured on Li2HgGeSe4 (orthorhombic, Pmn21): band gap 2.27 eV.", "Measured on Li2HgGeSe4 (orthorhombic, Pmn21): density 5.119 g/cm³ (calculated from X-ray cell)."], "structure": {"cell": {"a": 5.803, "c": 11.484}, "sites": [["Li", "4d", 0, 0.5, 0.25], ["Hg", "2a", 0, 0, 0], ["Ge", "2b", 0, 0, 0.5], ["Se", "8i", 0.2258, 0.2258, 0.3725]], "relaxed_in": "r²SCAN+rVV10", "before_relaxation": {"source": "a calculated one, made by putting other elements into a structure from the Materials Project or the Crystallography Open Database and relaxing it with the learned potential PET-OMat", "space_group": "I-42m", "cell": {"a": 5.921, "c": 11.595}, "sites": [["Li", "4d", 0, 0.5, 0.25], ["Hg", "2a", 0, 0, 0], ["Ge", "2b", 0, 0, 0.5], ["Se", "8i", 0.2257, 0.2257, 0.3723]]}}, "notes_on_the_results": {"notes": ["Through its 4 Se, Li shares corners with 4 Li (Li–Se–Li 111°), 4 Hg and 4 Ge. Through its 4 Se, Hg shares corners with 8 Li and 4 Ge. Through its 4 Se, Ge shares corners with 8 Li and 4 Hg.", "The formation energy is relative to bcc Li, solid Hg, diamond Ge and trigonal Se.", "The HgSe in the mixture lies 24 meV per atom below its usual form, which is in space group F-43m (COD 9000047).", "The relaxed crystal is itself among the listed phases, one from Alexandria.", "No moments survive from a start with parallel spins.", "The band gap is direct, at Γ."]}, "run_times": {"relaxation_and_ground_state": ["The learned potential PET-MAD, first guess at the structure, which DFT may not use (8 atoms): 15 s on 4 vCPUs (AMD EPYC).", "r²SCAN+rVV10 single point, 3 runs (8 atoms): from 3 s (32 k-points) to 11 s (75 k-points, spin-polarised) on 4 vCPUs (AMD EPYC), summing to 23 s.", "r²SCAN+rVV10 relaxation (8 atoms, 75 k-points, 6 steps): 9 s on 4 vCPUs (AMD EPYC 9R45).", "r²SCAN+rVV10 single point with band energies (8 atoms, 75 k-points, bands at 49 k-points): 5 s on 16 vCPUs (AMD EPYC).", "r²SCAN+rVV10 single point with band energies (8 atoms, 75 k-points, bands at 3 k-points): 6 s on 4 vCPUs (Intel Xeon 6975P-C).", "r²SCAN+rVV10+SOC single point with band energies (8 atoms, 32 k-points, bands at 9 k-points): 12 s on 4 vCPUs (Intel Xeon 6975P-C).", "r²SCAN+rVV10+SOC single point with band energies (8 atoms, 32 k-points, with a search for the band edges over many further k-points): 10 s on 16 vCPUs (AMD EPYC).", "Together these used 8.3 vCPU-minutes."]}}